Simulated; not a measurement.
{"formula": "Ca9Mn2N8", "space_group": "Cm", "property": "a calculation that gave no result", "of": {"calculation": "a calculation of field gradients", "settings": {"element": "Mn", "spin_orbit": false}}, "method": {"name": "a calculation of field gradients, for the crystal as relaxed in r²SCAN", "program": "dft"}, "notes": ["The remaining notes are on the crystal's structure and ground state.", "r²SCAN can choose the wrong magnetic order, or give one to a crystal that really has none."], "caution": "The crystal's structure or ground state is in some doubt; see the notes after the results.", "structure": {"cell": {"a": 17.818, "b": 4.921, "c": 7.843, "beta": 110.73}, "sites": [["Ca", "2a", 0, 0, 0], ["Ca", "2a", 0.0532, 0, 0.4375], ["Ca", "2a", 0.141, 0, 0.8742], ["Ca", "2a", 0.2818, 0, 0.6526], ["Ca", "2a", 0.4266, 0, 0.2174], ["Ca", "2a", 0.4965, 0, 0.6744], ["Ca", "2a", 0.6582, 0, 0.2593], ["Ca", "2a", 0.7978, 0, 0.002], ["Ca", "2a", 0.87, 0, 0.47], ["Mn", "2a", 0.2615, 0, 0.2329], ["Mn", "2a", 0.6601, 0, 0.6405], ["N", "2a", 0.1557, 0, 0.1989], ["N", "2a", 0.2835, 0, 0.0332], ["N", "2a", 0.3477, 0, 0.4405], ["N", "2a", 0.5732, 0, 0.4446], ["N", "2a", 0.6472, 0, 0.8379], ["N", "2a", 0.7521, 0, 0.616], ["N", "2a", 0.9319, 0, 0.1993], ["N", "2a", 0.9993, 0, 0.6981]], "relaxed_in": "r²SCAN", "starting_structure": "a calculated one from the Materials Project"}, "ground_state": {"method": "r²SCAN", "program": "dft", "energy_above_hull_meV_per_atom": 84, "magnetic_order": "ferrimagnetic"}, "notes_on_the_results": {"notes": ["The electrons settled in another state when they were calculated again.", "The remaining notes are on the crystal's structure and ground state.", "The crystal's relaxation moved far from the starting structure.", "The crystal's relaxation began in space group C2/m with 19 atoms in the primitive cell, and didn't keep that symmetry.", "Against the structure on which the magnetic orders were first compared, the lowest one's relaxation strains the crystal by up to 1.2% and shifts atoms by up to 0.62 Å.", "Calculated moments can open a gap as narrow as this crystal's in one that is really a metal, as r²SCAN's do in TaSe₂, though a real gap may also be wider."]}, "run_times": {"this_calculation": ["r²SCAN single point with electric field gradients, 3 runs (19 atoms, 135 k-points, spin-polarised): 74 s to 1.7 min each on 16 vCPUs (AMD EPYC), summing to 4.5 min."]}}